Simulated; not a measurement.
{"formula": "Ag8OF6", "space_group": "R-3", "property": "plasma frequency and Fermi velocity", "method": {"name": "r²SCAN", "program": "The DFT code and BoltzTraP2 26.3.1", "known_error": "In our tests on 28 metals, its plasma frequencies missed the measured ones by 13% in the median and were mostly too high, most of all in the magnets Fe and FeSn, at 1.7 and 2.6 times the measured."}, "notes": ["BoltzTraP2 interpolated the bands from 452 irreducible k-points. The sums over the Fermi surface are at 300 K, without spin–orbit coupling. The plasma frequency is Drude's, unscreened. All electrons are taken to have one mean free path λ, which isn't calculated. Correlations that make electrons heavier are left out.", "The remaining notes are on the crystal's structure and ground state.", "r²SCAN puts Cu's and Ag's filled d levels too high, so such a compound's gap is typically 1 to 2 eV too narrow, and can close."], "caution": "Some of these results are doubtful; see the notes after them.", "structure": {"cell": {"a": 8.66, "c": 10.352}, "sites": [["Ag", "6c", 0, 0, 0.3573], ["Ag", "18f", 0.014, 0.2067, 0.1382], ["O", "3a", 0, 0, 0], ["F", "18f", 0.0169, 0.2708, 0.6132]], "relaxed_in": "r²SCAN", "starting_structure": "a calculated one from the Alexandria database"}, "values": {"plasma_frequency_eV": 0.52, "rms_fermi_velocity_1e5_m_per_s": 1.56, "resistivity_times_mean_free_path_1e-16_ohm_m2": 377, "lowest_plasma_frequency_eV": 0.51, "highest_plasma_frequency_eV": 0.52, "resistivity_times_mean_free_path_along_best_axis_1e-16_ohm_m2": 368, "resistivity_times_mean_free_path_along_worst_axis_1e-16_ohm_m2": 381}, "ground_state": {"method": "r²SCAN", "program": "dft", "energy_above_hull_meV_per_atom": 32, "magnetic_order": "none"}, "notes_on_the_results": {"notes": ["The plasma frequency is 0.51 eV in the ab plane and 0.52 along c, with a root mean square of 0.52. On their own k-mesh, these sums have 0.063 states per eV and atom at the Fermi level.", "The resistivity times λ is 381 × 10⁻¹⁶ Ω m² in the ab plane and 368 along c, with a harmonic mean of 377.", "In this method it has few carriers, whose number rests on a slight overlap of the bands, so these figures are only rough."]}, "run_times": {"this_property": ["r²SCAN single point with band energies, 5 runs (15 atoms, 250 k-points): from 11 s (bands at 78 k-points) to 25 s (bands at 320 k-points) on 16 vCPUs (AMD EPYC), summing to 1.7 min.", "BoltzTraP2, band interpolation and Boltzmann transport, 3 runs (15 atoms, 4 bands): from 2 s (78 irreducible k-points) to 3 s (452 irreducible k-points) on 4 vCPUs (AMD EPYC), summing to 7 s.", "Together these used 27 vCPU-minutes."]}}